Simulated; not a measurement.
{"formula": "ZrFe3Zn9", "space_group": "C2/m", "property": "orbital make-up of the electronic states", "method": {"name": "r²SCAN, with Löwdin's projections of the states", "program": "our DFT code", "known_error": "In our tests on 61 crystals, our DFT code and VASP agreed within 0.05 eV on a centre and 1 point on a share nine times in ten, but another choice of orbitals often changes a share by 10 to 60% of itself, and typically moves a centre by 0.1 eV, or by 0.3 for an early metal's d and 0.7 for a metal's p."}, "notes": ["Our DFT code projects the states on free atoms' orbitals, made orthogonal by Löwdin's method, and our own script averages over energy, so counts and shares are approximate.", "A shell's centre is the mean energy of the middle 80% of its filled states, over all its element's atoms, and its marks are the means around their 10% and 90% points. Its count includes its share of the bonds, so a formally empty shell has one too.", "In our tests against measurement (in arXiv:1505.05245 and arXiv:2007.11150), r²SCAN put the d states of Zn and Cd 1.6 to 3.2 eV too high.", "Energies are from the Fermi level, and states are counted down to −12 eV, or −17 for Zr 4d and Zn 3d. A shell may have gaps between its marks, so its centre is a mean and needn't be a level. Weight in a distant band can pull a mark far out, and the centre too.", "Densities of states are of both spins, and are converged to about 5%, except beside narrow peaks and in dips. Those at the Fermi level are averaged over about 0.1 eV, so beside a steep edge they take in its tail.", "The rest of the states lies in shells that aren't named, such as most elements' outer s, or in no orbital, as between the atoms. Most metals' empty p shells aren't projected on, so their neighbours' counts and shares take in part of that weight.", "The remaining notes are on the crystal's structure and ground state.", "r²SCAN puts the magnetic metals Cr, Fe and Co too low in energy beside many of their compounds, so one that has been made can seem unstable, most of all where that element is among its competing phases.", "r²SCAN can give a metal moments that are too large, or that the real one lacks, and can choose the wrong order."], "structure": {"cell": {"a": 5.024, "b": 12.151, "c": 6.521, "beta": 111.74}, "sites": [["Zr", "2a", 0, 0, 0], ["Fe", "2c", 0, 0, 0.5], ["Fe", "4e", 0.25, 0.25, 0], ["Zn", "2d", 0, 0.5, 0.5], ["Zn", "8j", 0.1095, 0.3905, 0.217], ["Zn", "8j", 0.1577, 0.1722, 0.3398]], "relaxed_in": "r²SCAN", "starting_structure": "a calculated one from the Alexandria database"}, "values": {"filled_shells": {"Zr 4d": {"electrons_per_atom": 3.6, "centre_eV": -1.96, "lower_mark_eV": -5.8, "upper_mark_eV": -0.4}, "Fe 3d": {"electrons_per_atom": 6.9, "centre_eV": -2.61, "lower_mark_eV": -4.5, "upper_mark_eV": -0.6}, "Zn 3d": {"electrons_per_atom": 10.0, "centre_eV": -7.54, "lower_mark_eV": -8.1, "upper_mark_eV": -7.0}}, "states_at_the_fermi_level_per_eV_per_atom": 0.39, "mean_states_per_eV_per_atom_in_ranges_from_the_fermi_level": {"−1.5 to 0 eV": 0.58, "−0.3 to 0 eV": 0.49, "0 to 0.3 eV": 0.41, "0 to 1.5 eV": 0.5}, "shares_at_the_fermi_level_percent": {"Fe 3d": 48, "Zr 4d": 16, "Zn 3d": 2, "the rest": 34}, "states_at_the_fermi_level_per_eV_per_atom_of_its_element": {"Zr 4d": 0.8, "Fe 3d": 0.82, "Zn 3d": 0.01}}, "ground_state": {"method": "r²SCAN", "program": "our DFT code", "energy_above_hull_meV_per_atom": 76, "magnetic_order": "ferrimagnetic"}, "notes_on_the_results": {"notes": ["Within 1.5 eV of the Fermi level the density of states, per eV and atom and averaged over about 0.1 eV, is highest (0.72) at +0.70 eV. Within 1.5 eV of the Fermi level it is lowest (0.38) at +0.10 eV."]}, "run_times": {"this_property": ["Our DFT code, r²SCAN single point with density of states (13 atoms, 384 k-points, 2,475-point k-mesh for the density of states, spin-polarised): 4.4 min on 16 vCPUs (Intel Xeon)."]}}